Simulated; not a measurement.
{"formula": "Cu2CoTi3(PO4)6", "space_group": "P1", "property": "orbital make-up of the electronic states", "method": {"name": "r²SCAN+U (U = 3 eV on Cu, 2.3 eV on Co and 1.4 eV on Ti), with Löwdin's projections of the states", "program": "our DFT code", "known_error": "In our tests on eleven compounds of Cr to Ni, VASP's U, which acts on other orbitals than our DFT code's, gave the d states 1 to 9 points more of the valence edge, in one made the lowest empty state another band's, and moved the d states' centre up by up to 0.4 eV and the anion's p down by up to 0.6 in the five where those were compared, while another choice of orbitals often changes a share by 10 to 60% of itself."}, "notes": ["Our DFT code projects the states on free atoms' orbitals, made orthogonal by Löwdin's method, and our own script averages over energy, so counts and shares are approximate.", "A shell's centre is the mean energy of the middle 80% of its filled states, over all its element's atoms, and its marks are the means around their 10% and 90% points. Its count includes its share of the bonds, so a formally empty shell has one too.", "What a shell has below the lowest energy that is counted, as in the 2s bands of N, O and F, is left out, so its count can be short.", "Energies are from the valence-band top, and states are counted down to −12 eV. A shell may have gaps between its marks, so its centre is a mean and needn't be a level. Weight in a distant band can pull a mark far out, and the centre too.", "The U lowers the filled states of the shell that it acts on and raises the empty ones, so these figures depend on its size.", "The shares of the highest filled and the lowest empty state are means over any states that are degenerate with them. Those within 0.3 eV can differ, since a flatter band nearby can outweigh that state.", "The rest of the states lies in shells that aren't named, such as most elements' outer s, or in no orbital, as between the atoms. Most metals' empty p shells aren't projected on, so their neighbours' counts and shares take in part of that weight.", "The remaining notes are on the crystal's structure and ground state.", "In our tests on ten oxides and oxychlorides of divalent Cu, the gap in r²SCAN with a U missed measured ones by 0.4 eV on average, and was from 1.0 too narrow to 0.4 too wide.", "r²SCAN+U can choose the wrong magnetic order, or give one to a crystal that really has none.", "Where Cu is beyond divalent, the gap and the moments can be false: r²SCAN with a U gave both to LaCuO₃, whose films are paramagnetic metals (Wang et al., arXiv:2504.07369, 2025).", "With a U, an order of the d orbitals can distort a crystal far more than it really does."], "caution": "The crystal's structure or ground state is in some doubt; see the notes after the results.", "structure": {"cell": {"a": 8.322, "b": 8.338, "c": 8.569, "alpha": 92.03, "beta": 118.25, "gamma": 118.39}, "sites": [["Cu", "1a", 0, 0, 0], ["Cu", "1a", 0.0038, 0.501, 0.5068], ["Co", "1a", 0.7205, 0.1365, 0.8631], ["Ti", "1a", 0.2967, 0.8625, 0.1539], ["Ti", "1a", 0.3008, 0.3587, 0.656], ["Ti", "1a", 0.715, 0.6431, 0.3573], ["P", "1a", 0.2148, 0.9525, 0.7581], ["P", "1a", 0.2191, 0.4469, 0.9717], ["P", "1a", 0.4853, 0.7443, 0.5394], ["P", "1a", 0.5316, 0.2528, 0.4735], ["P", "1a", 0.8008, 0.5556, 0.0401], ["P", "1a", 0.8042, 0.0473, 0.2604], ["O", "1a", 0.0229, 0.7553, 0.5947], ["O", "1a", 0.0552, 0.2541, 0.9683], ["O", "1a", 0.1803, 0.9521, 0.9218], ["O", "1a", 0.1819, 0.432, 0.7767], ["O", "1a", 0.2029, 0.1199, 0.693], ["O", "1a", 0.2069, 0.6178, 0.0236], ["O", "1a", 0.3025, 0.5849, 0.5594], ["O", "1a", 0.343, 0.0946, 0.2786], ["O", "1a", 0.3687, 0.8109, 0.3836], ["O", "1a", 0.416, 0.3235, 0.5257], ["O", "1a", 0.425, 0.9746, 0.817], ["O", "1a", 0.4497, 0.4989, 0.1193], ["O", "1a", 0.5719, 0.654, 0.4679], ["O", "1a", 0.5766, 0.0055, 0.1934], ["O", "1a", 0.5769, 0.5154, 0.883], ["O", "1a", 0.6559, 0.1946, 0.621], ["O", "1a", 0.6777, 0.897, 0.7277], ["O", "1a", 0.6992, 0.4139, 0.4385], ["O", "1a", 0.82, 0.8916, 0.3437], ["O", "1a", 0.8281, 0.3987, 0.0022], ["O", "1a", 0.837, 0.5868, 0.2354], ["O", "1a", 0.839, 0.0415, 0.1024], ["O", "1a", 0.976, 0.757, 0.0531], ["O", "1a", 0.9773, 0.246, 0.421]], "relaxed_in": "r²SCAN+U (U = 3 eV on Cu, 2.3 eV on Co and 1.4 eV on Ti)", "starting_structure": "a calculated one from the Materials Project"}, "values": {"filled_shells": {"Cu 3d": {"electrons_per_atom": 9.2, "centre_eV": -4.84, "lower_mark_eV": -6.9, "upper_mark_eV": -3.0}, "Co 3d": {"electrons_per_atom": 7.1, "centre_eV": -2.23, "lower_mark_eV": -5.6, "upper_mark_eV": -0.1}, "Ti 3d": {"electrons_per_atom": 1.9, "centre_eV": -5.38, "lower_mark_eV": -8.7, "upper_mark_eV": -2.6}, "P 3p": {"electrons_per_atom": 1.0, "centre_eV": -6.54, "lower_mark_eV": -8.0, "upper_mark_eV": -3.5}, "O 2p": {"electrons_per_atom": 5.0, "centre_eV": -4.34, "lower_mark_eV": -8.0, "upper_mark_eV": -1.8}}, "shares_within_0.3_eV_of_the_valence_band_top_percent": {"Co 3d": 80, "O 2p": 15, "Cu 3d": 1, "Ti 3d": 1, "P 3p": 1, "the rest": 2}, "shares_within_0.3_eV_of_the_conduction_band_bottom_percent": {"Cu 3d": 71, "O 2p": 20, "Co 3d": 2, "Ti 3d": 1, "P 3p": 1, "the rest": 5}, "shares_of_the_highest_filled_state_percent": {"Co 3d": 75, "O 2p": 18, "Cu 3d": 4, "P 3p": 1, "Ti 3d": 1, "the rest": 2}, "shares_of_the_lowest_empty_state_percent": {"Cu 3d": 73, "O 2p": 19, "Ti 3d": 2, "Co 3d": 1, "P 3p": 1, "the rest": 5}}, "ground_state": {"method": "r²SCAN+U", "program": "our DFT code", "energy_above_hull_meV_per_atom": 45, "magnetic_order": "antiferromagnetic", "kind_of_order_is_decided_in_this_method": false}, "notes_on_the_results": {"notes": ["The remaining notes are on the crystal's structure and ground state.", "The crystal's relaxation began in space group R3 with 36 atoms in the primitive cell, and didn't keep that symmetry.", "The magnetic order is undecided, since the lowest states are too close to rank with confidence.", "The electrons with a U may settle in several states, and the search for others didn't end, so a lower one may have been missed."]}, "run_times": {"this_property": ["Our DFT code, r²SCAN+U single point with density of states (72 atoms, 48 k-points, 256-point k-mesh for the density of states, spin-polarised): 33 min on 16 vCPUs (AMD EPYC)."]}}